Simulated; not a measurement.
{"film": "amorphous In–Si–Zn oxide (In:Si:Zn = 3:1:2)", "defect": "one added H", "series": "Added H atoms in amorphous In–Si–Zn oxide (In:Si:Zn = 3:1:2), from site to site", "method": "Plane-wave PAW DFT in our DFT code, at the one k-point (¼, ¼, ¼) and at the film's own fixed lattice. r²SCAN found the structures, with the middle of a smooth cutoff at 330 eV in the searches and then at 540 eV. HSE06, DD-PBE0 and HISS are single points at those structures, at 510 eV. DD-PBE0 has 1/ε∞ = 0.282 of exact exchange, by the film's calculated ε∞, and HISS is a double range-separated hybrid. An even number of electrons was relaxed without spin, and then tested for a lower magnetic state in r²SCAN, but in the hybrids only at saddles with a narrow gap. \"HSE06, relaxed\" is no single point, but has each structure converged again in HSE06. At each charge DFT relaxed starting structures about the site, and for a full shell that stayed there a learned potential proposed more. The lowest form at the site was taken, which needn't be the lowest in the cell. Where hops were searched, it then settled, step by step, into any lower minimum that it reaches with its electrons kept, either over less than 0.2 eV or, if that minimum is no hop away, by a way no higher than its lowest hop. Values are for the settled form unless they say otherwise. H was searched throughout one sphere, of radius 3.5 Å about an O, so its forms lie at different places. At +1 it's a hydroxyl. At −1 it was searched as H⁻ on metal, and separately as a hydroxyl beside two electrons that metals trap within 4.2 Å of the H, and a level takes the lower of those in each method unless it says otherwise. That second search mostly began by drawing two metals together as the O between them made way, or by making room for a lone pair on any Sn, Sb or Ge. It had no learned potential, hops or settling, so how fast its form arises is unknown, and charge 0 wasn't started from it. A formation energy has the Fermi level at the conduction edge, counts O from ½O₂ and H from ½H₂ at rest, and has Kumagai and Oba's correction for a charge's images. A level (q/q′) is the Fermi level at which those charges tie. Levels are counted from the same method's conduction edge in the perfect cell, with its atoms at rest, so a negative one is in the gap and a positive one in the band. That edge is at Γ, from a 2×2×2 mesh. Electrons that spread over more than a quarter of the atoms are the band's, and give no value. Atoms' shares and charges, lengths and harmonic wavenumbers are r²SCAN's. A free energy adds the ideal gas and three modes for each atom that comes or goes, and no other change in the film's vibrations or edges. To see whether the glass itself had relaxed, each full shell's form was undone, with any missing O put back in the best of up to 25 holes. A form one hop away wasn't, and may include such a gain. It's the end of one of the lowest few hops, and others may end lower. A metal counts as bonded to O and to H within 2.65 and 2.45 Å for In, 2.15 and 1.95 Å for Si and 2.5 and 2.25 Å for Zn. A bond to O is broken or made if it passes that by 0.15 Å on both sides. Coordinates are in Å from the O, the vacant site, the H or the middle of two H.", "film's_making": "The film is modelled by 6 cubic and periodic cells of 145 atoms, with no surface and no hydrogen of their own. They're fully oxidised (In at +3, Si at +4, Zn at +2), so no cation dopes them, and they have no carriers. A learned potential cooled each from a melt, at 30 K/ps from 1,900 to 700 K, at no pressure. Its cations began mixed at random, and cells so small can't show whether they would separate. r²SCAN relaxed the cells to zero pressure, though a cube keeps a shear stress, mostly of 1 to 2 GPa, and aged them: it put a vacancy (neutral, and +2) or a proton at each O, or a hydride beside each metal atom, relaxed, undid that and relaxed again, and kept forms that were over 0.04 eV lower with no O–O or metal–metal bond. A wider search can still find lower ones. A sputtered or ALD film isn't made so, and its structure may differ.", "known_errors": "A random sample of defects was repeated, across some tens of amorphous oxides of In or Sn with various other cations. At the same structures, 34 r²SCAN levels differed in VASP by 0.03 eV, and 70 formation energies by 0.05 (root mean squares; 2 and 4% of the gap). From each method's conduction edge, 136 levels lay on average 0.53 eV higher in r²SCAN than in the RPA with G₀W₀'s edge, and 0.38 higher in HSE06 (20 and 14% of G₀W₀'s gap). DD-PBE0's and HISS's differed from the RPA's by 2 and 4% of it (root mean squares), though their gaps are 19 and 23% wider. None of those was a one-electron level, or that of a hydroxyl's own search. At 16 sites in ten oxides with other cations than In, Ga and Zn, about 50% more starts were added to r²SCAN's search for a hydroxyl at −1. Fourteen kept their energy within 0.05 eV. One came out 0.09 eV higher, and one 0.74 lower, which lowers its level by about a third of r²SCAN's gap. The following tests are of the same methods in amorphous In–Ga–Zn oxides. At 34 sites r²SCAN's search was repeated with twice the effort and another seed. Of their 60 forms, 49 kept their energy within 0.05 eV. Seven came out lower, by up to 0.4 eV (about 30% of r²SCAN's gap), and four higher, by up to 0.75. Forms in five compositions were relaxed again in cells eight times as large, in r²SCAN at the lower cutoff and with no new search. Some bare vacancies then gave their electrons to the band, and fell by 0.4 to 1.5 eV (30% of r²SCAN's gap or more), so the small cell can hold forms that a film wouldn't. They were all three neutral ones whose filled level lay within 0.3 eV of the conduction edge, three of 13 from there to 0.7, and seven of nine at +1 within 0.6, but none of 13 deeper forms. With electrons kept at the defect, 39 levels moved by 0.05 eV (root mean square; 4% of that gap), and 81 formation energies by 0.06, but 20 others, in which more than five atoms move over 0.5 Å, by 0.18 (15%). Those tests were made before the hydroxyl was searched at −1. With about twice the starts its energy stayed within 0.05 eV at 17 of 24 sites, fell at six, by up to 0.3 eV (about 25% of r²SCAN's gap), and rose at one, by 0.4. A site then also starts from the whole cell's other minima, which lowered about one in eight, by a median of 0.3 eV and up to 1.2. Others may be missed by as much. In cells eight times as large, 20 forms with two electrons trapped beside one H were relaxed again too. Five of the nine whose filled level lay over r²SCAN's conduction edge or within 0.3 eV of it gave them to the band, but none of 11 deeper ones. With their electrons kept, their levels moved by 0.05 eV (root mean square; 3% of r²SCAN's gap). With the hydroxyl, 13 r²SCAN levels differed in VASP by 0.02 eV (2% of the gap), and 11 lay on average 0.57 eV over the RPA's, HSE06's 0.36 over, DD-PBE0's 0.04 under and HISS's 0.06 over (19, 12, 1 and 2% of G₀W₀'s gap). The correction for images puts its whole charge at the H, which by a model of two point charges lowers its level by about 0.02 eV.", "lab_check": "Nothing that this method gives for defects in this film has been checked against measurements. Against six measured amorphous oxides with Sn or Mg, HSE06's gaps were on average 31% too narrow, and HISS's and DD-PBE0's 12 and 15% off (root mean squares). What follows is of the same method in oxides of In, Ga and Zn alone. We found no measured thermodynamic level or formation energy of this defect in an amorphous film, so those and their trends with composition are unchecked. r²SCAN and HSE06 make H a shallow donor in crystalline ZnO, In₂O₃ and β-Ga₂O₃, as H or muonium is observed to be, while DD-PBE0 and HISS put its (+1/−1) level 0.3 eV under β-Ga₂O₃'s conduction edge. In dense amorphous InGaZnO₄ each method makes the lowest H⁺ stabler than the lowest H⁻ up to the conduction edge, in all eight cells, and in HSE06 no neutral atom was stable at any of 58 sites, as measured carriers and muons imply. A hydroxyl beside two trapped electrons, which was searched after that check, is stabler than the cell's lowest H⁺ at the edge in one of them in DD-PBE0 and HISS, and in none in r²SCAN or HSE06. With no bar set, H⁻'s filled level there (at the 50 or so sites where it stood out from the valence band) was on average 27% shallower in HSE06 than a measured state that grows with H but may be OH's, and 3 to 6% deeper in HISS and DD-PBE0. Five of hydrogen's harmonic wavenumbers in crystalline ZnO and In₂O₃ were 5.3% from measured ones in r²SCAN (root mean square, with the stretches' anharmonicity taken out), which just misses our bar of 5%. HSE06's gap of amorphous InGaZnO₄ is 21% under measured ones, and DD-PBE0's and HISS's are 8 to 9% over.", "cell": {"atoms": "In30 Si10 Zn20 O85", "side_Å": 12.19, "film's_density_g/cm³": 5.81}, "site": "cell 4, site 87, an O that was chosen at random, apart from its cell's others", "cell's_gap_eV": {"r²SCAN": 1.38, "HSE06": 2.46, "DD-PBE0": 3.46, "HISS": 3.33, "HSE06, relaxed": 2.53}, "calculated_static_permittivity_in_the_correction": 13.3, "charges": [{"charge": "+1", "starting_structures": "61, of which 15 went to another place or bonding", "hydrogen_is": "a hydroxyl", "hydrogen": [{"nearest_O_Å": 0.982, "next_O_Å": 1.98, "between_those_O_Å": 2.94, "nearest_O's_metals": "In at 2.10 Å (5 O), In at 2.16 Å (6 O)", "Bader_charge_e": 0.6}], "from_the_chosen_site_Å": 3.61, "film's_change": {"furthest_move": "O by 0.70 Å", "move_over_0.5_Å": "1 O and 1 In", "bonds_broken": "1 In–O and 1 Zn–O", "bonds_made": "2 In–O"}, "atoms_within_3.5_Å_xyz": "H 0.00 0.00 0.00; O -0.47 0.82 -0.26; O 1.37 -1.32 0.57; O 0.85 -0.90 -2.14; In 0.46 1.31 -2.08; In -1.22 1.70 1.56; In 2.22 0.17 1.75; O 0.25 0.73 2.73; O -1.14 -1.74 1.94; Zn -0.52 -2.33 -1.79; Zn 0.19 -2.82 1.02; O -2.89 -0.06 0.80; O 1.97 2.34 0.06; In 2.63 -1.76 -1.06; O -2.38 -1.36 -1.96; Si -2.69 -1.51 1.59", "H's_wavenumbers_cm⁻¹": [3415, 1139, 722], "formation_energy_eV": {"r²SCAN": -1.1, "HSE06": -0.95, "DD-PBE0": -0.54, "HISS": -0.65, "HSE06, relaxed": -0.91}, "of_which_the_images'_correction_in_r²SCAN_eV": 0.08}, {"charge": "0", "searched_without": "any start from the hydroxyl beside trapped electrons, which with one electron may be a form too, and the lowest", "starting_structures": "2, of which 1 trapped their charge elsewhere in the film and 1 gave electrons to the conduction band", "no_form": "r²SCAN found none here, and the hybrids weren't tried."}, {"charge": "−1", "searched_as": "H⁻ on metal", "starting_structures": "45, of which 6 went to another place or bonding and 10 gave electrons to the conduction band", "hydrogen_is": "H on metal", "hydrogen": [{"nearest_O_Å": 2.399, "its_metals": "Zn at 1.65 Å (3 O), In at 1.79 Å (4 O)", "Bader_charge_e": -0.43}], "from_the_chosen_site_Å": 2.86, "film's_change": {"furthest_move": "O by 1.96 Å", "move_over_0.5_Å": "6 O and 1 In", "bonds_broken": "3 In–O and 3 Zn–O", "bonds_made": "5 In–O and 1 Zn–O"}, "atoms_within_3.5_Å_xyz": "H 0.00 0.00 0.00; Zn 0.21 0.48 1.56; In 0.77 -1.04 -1.24; O -0.49 2.19 -0.84; O -2.19 -1.11 0.39; O 1.91 1.27 1.12; In -2.54 1.05 0.26; O -0.83 -0.76 -2.54; O 0.61 -2.74 -0.08; In 1.60 2.21 -0.79; O 0.01 -1.00 2.67; O -1.32 1.71 1.89; O 2.36 0.41 -1.59; In -1.01 -2.56 1.77; In -1.30 1.52 -2.78", "H's_wavenumbers_cm⁻¹": [1885, 890, 661], "highest_filled_Kohn–Sham_level_with_over_8%_on_H,_where_near_or_over_the_valence_edge_eV": {"r²SCAN": -1.45, "HSE06": -2.38, "DD-PBE0": -3.38, "HISS": -3.25, "HSE06, relaxed": -2.41}, "formation_energy_eV": {"r²SCAN": 0.73, "HSE06": 0.62, "DD-PBE0": 0.17, "HISS": 0.17, "HSE06, relaxed": 0.58}, "of_which_the_images'_correction_in_r²SCAN_eV": 0.09}, {"charge": "−1", "searched_as": "a hydroxyl beside two trapped electrons", "starting_structures": "100, of which 18 went to another place or bonding, 46 gave electrons to the conduction band and 6 trapped their charge elsewhere in the film", "hydrogen_is": "a hydroxyl", "hydrogen": [{"nearest_O_Å": 0.969, "next_O_Å": 2.57, "between_those_O_Å": 3.14, "nearest_O's_metals": "In at 2.16 Å (5 O), In at 2.23 Å (5 O), In at 2.63 Å (6 O)", "Bader_charge_e": 0.55}], "trapped_electrons": {"of_the_highest_filled_level": "In with 3 O has 24% (and gains 0.82 e), Zn with 3 O has 19% (and gains 0.37 e)", "closest_of_those_metals": "In–Zn at 2.59 Å, against 3.18 in the perfect film"}, "from_the_chosen_site_Å": 2.3, "film's_change": {"furthest_move": "O by 3.30 Å", "move_over_0.5_Å": "9 O and 2 Zn", "bonds_broken": "5 In–O and 4 Zn–O", "bonds_made": "3 In–O and 2 Zn–O"}, "atoms_within_3.5_Å_xyz": "H 0.00 0.00 0.00; O 0.66 -0.18 -0.68; In 0.35 -2.29 -0.99; O -2.25 0.98 -0.77; O -0.27 -2.38 0.99; O 1.55 -0.58 2.01; Zn -1.55 1.97 0.80; In 2.61 0.08 0.36; O -1.45 -1.40 -1.81; O -0.06 2.75 -0.22; In -1.05 0.49 -2.56; Si 0.55 -1.88 2.34; In -3.14 -0.93 -0.31; O 2.47 2.14 0.41; In -1.06 0.84 3.09; Si 1.25 3.17 0.66", "H's_wavenumbers_cm⁻¹": [3684, 849, 722], "trapped_electrons'_Kohn–Sham_level_eV": {"r²SCAN": -1.02, "HSE06": -1.68, "DD-PBE0": -2.6, "HISS": -2.29, "HSE06, relaxed": -1.72}, "formation_energy_eV": {"r²SCAN": 0.3, "HSE06": 0.05, "DD-PBE0": -0.39, "HISS": -0.3, "HSE06, relaxed": 0.01}, "of_which_the_images'_correction_in_r²SCAN_eV": 0.1, "relaxed_at_+1,_in_r²SCAN_at_the_lower_cutoff": {"over_the_form_given_at_+1_eV": 1.03, "film's_furthest_atom_from_its_first_place_Å": 2.56}}], "level_(+1/−1)_from_the_conduction_edge_eV": {"r²SCAN": 0.7, "HSE06": 0.5, "DD-PBE0": 0.08, "HISS": 0.17, "HSE06, relaxed": 0.46}, "that_level_with_each_form_at_−1_eV": {"searched as H⁻ on metal": {"r²SCAN": 0.92, "HSE06": 0.78, "DD-PBE0": 0.35, "HISS": 0.41, "HSE06, relaxed": 0.75}, "searched as a hydroxyl beside two trapped electrons": {"r²SCAN": 0.7, "HSE06": 0.5, "DD-PBE0": 0.08, "HISS": 0.17, "HSE06, relaxed": 0.46}}, "stable_charge_at_the_conduction_edge,_before_any_hop": {"r²SCAN": "+1", "HSE06": "+1", "DD-PBE0": "+1", "HISS": "+1", "HSE06, relaxed": "+1"}, "those_methods_agree_on_it": true, "notes": ["At charge +1, it settled outside the places or the bonding that were searched, and the values are for where it went.", "In the first form at −1, the film doesn't go back once the defect is undone, but in r²SCAN stays 0.31 eV over where it began.", "In the second form at −1, the film doesn't go back once the defect is undone, but in r²SCAN stays 1.95 eV over where it began."], "note_on_the_runs": "A run of rough relaxations has up to four, with the time of all and the steps of the longest.", "run_times": ["rough r²SCAN relaxations of a search, in our DFT code, 62 runs (145 to 146 atoms): 75 to 1,445 s each on 4 vCPUs (AMD EPYC, Intel Xeon).", "relaxations with a learned potential, and not DFT, 2 runs (146 atoms): 3 to 4 s each on one shared H100.", "r²SCAN relaxation and single point, in our DFT code, 6 runs (145 to 146 atoms): 175 to 458 s each on 8 vCPUs (AMD EPYC, Intel Xeon).", "single points in HSE06, DD-PBE0, HISS, with the search for lower states, in our DFT code, 3 runs (146 atoms): 425 to 770 s each on 16 vCPUs (AMD EPYC, Intel Xeon).", "HSE06 relaxation and single point, in our DFT code, 3 runs (146 atoms): 251 to 268 s each on 16 vCPUs (AMD EPYC).", "r²SCAN force constants by finite differences, in our DFT code, 3 runs (146 atoms): 253 to 381 s each on 8 vCPUs (Intel Xeon).", "the molecule H₂ in each method, in our DFT code (2 atoms): 59 s on one H200.", "single points in HSE06, DD-PBE0, HISS, with the search for lower states, in our DFT code (145 atoms): 36 s on one H100.", "HSE06 relaxation and single point, in our DFT code (145 atoms): 22 s on one H100.", "single points in r²SCAN, HSE06, DD-PBE0, HISS, with the search for lower states, in our DFT code (145 atoms): 92 s on one H100.", "single points in HSE06, with the search for lower states, in our DFT code (145 atoms): 34 s on one H100."]}